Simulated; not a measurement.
{"formula": "Nb2Pd6Pt", "space_group": "C2/m", "property": "orbital make-up of the electronic states", "method": {"name": "r²SCAN, with Löwdin's projections of the states", "program": "our DFT code", "known_error": "In our tests on 61 crystals, our DFT code and VASP agreed within 0.05 eV on a centre and 1 point on a share nine times in ten, but another choice of orbitals often changes a share by 10 to 60% of itself, and typically moves a centre by 0.1 eV, or by 0.3 for an early metal's d and 0.7 for a metal's p."}, "notes": ["Our DFT code projects the states on free atoms' orbitals, made orthogonal by Löwdin's method, and our own script averages over energy, so counts and shares are approximate.", "A shell's centre is the mean energy of the middle 80% of its filled states, over all its element's atoms, and its marks are the means around their 10% and 90% points. Its count includes its share of the bonds, so a formally empty shell has one too.", "Energies are from the Fermi level, and states are counted down to −12 eV, or −17 for Nb 4d. A shell may have gaps between its marks, so its centre is a mean and needn't be a level. Weight in a distant band can pull a mark far out, and the centre too.", "Densities of states are of both spins, and are converged to about 5%, except beside narrow peaks and in dips. Those at the Fermi level are averaged over about 0.1 eV, so beside a steep edge they take in its tail.", "The rest of the states lies in shells that aren't named, such as most elements' outer s, or in no orbital, as between the atoms. Most metals' empty p shells aren't projected on, so their neighbours' counts and shares take in part of that weight.", "These states are calculated without spin–orbit coupling, which would split Pt 5d."], "structure": {"cell": {"a": 11.924, "b": 3.888, "c": 6.313, "beta": 108.59}, "sites": [["Nb", "4i", 0.4403, 0, 0.677], ["Pd", "4i", 0.1047, 0, 0.6633], ["Pd", "4i", 0.2211, 0, 0.3375], ["Pd", "4i", 0.3351, 0, 0.9982], ["Pt", "2a", 0, 0, 0]], "relaxed_in": "r²SCAN", "starting_structure": "a calculated one from the Alexandria database"}, "values": {"filled_shells": {"Nb 4d": {"electrons_per_atom": 4.0, "centre_eV": -3.15, "lower_mark_eV": -5.7, "upper_mark_eV": -0.4}, "Pd 4d": {"electrons_per_atom": 9.2, "centre_eV": -3.27, "lower_mark_eV": -5.2, "upper_mark_eV": -1.3}, "Pt 5d": {"electrons_per_atom": 8.9, "centre_eV": -3.98, "lower_mark_eV": -5.7, "upper_mark_eV": -1.4}}, "states_at_the_fermi_level_per_eV_per_atom": 0.54, "mean_states_per_eV_per_atom_in_ranges_from_the_fermi_level": {"−1.5 to 0 eV": 0.78, "−0.3 to 0 eV": 0.56, "0 to 0.3 eV": 0.59, "0 to 1.5 eV": 0.68}, "shares_at_the_fermi_level_percent": {"Nb 4d": 42, "Pd 4d": 37, "Pt 5d": 6, "the rest": 15}, "states_at_the_fermi_level_per_eV_per_atom_of_its_element": {"Nb 4d": 1.01, "Pd 4d": 0.3, "Pt 5d": 0.31}}, "ground_state": {"method": "r²SCAN", "program": "our DFT code", "energy_above_hull_meV_per_atom": 56, "magnetic_order": "none"}, "repeats": [{"of": "the analysis of the shells", "report": ["Our own script projected VASP's r²SCAN states of our DFT code's structure on free atoms' orbitals, made orthogonal by Löwdin's method, so counts and shares are approximate.", "Filled states per atom, of the shells that this analysis covers, with their centre, and in brackets their mean energies around the 10% and the 90% mark: Nb 4d, 4.0 electrons at −3.16 eV (−5.66 to −0.44); Pd 4d, 9.2 electrons at −3.27 eV (−5.24 to −1.33); Pt 5d, 8.9 electrons at −3.98 eV (−5.73 to −1.36).", "Energies are from the Fermi level, and states are counted down to −12 eV, or −17 for Nb 4d. A shell may have gaps between its marks, and a little weight in a distant band can pull either one far out."]}, {"of": "the analysis of the Fermi level", "report": ["Our own script projected VASP's r²SCAN states of our DFT code's structure on free atoms' orbitals, made orthogonal by Löwdin's method, so counts and shares are approximate.", "States at the Fermi level, per eV and per atom of each element: Nb 4d 0.985, Pd 4d 0.294 and Pt 5d 0.302. So the states there are 41% Nb 4d, 37% Pd 4d, 6% Pt 5d and 15% in other orbitals.", "All the states, of both spins, per eV and atom: 0.530 at the Fermi level. Below it they average 0.562 over 0.3 eV and 0.781 over 1.5 eV, and above it 0.583 and 0.679.", "Within 1.5 eV of the Fermi level, and averaged over about 0.1 eV, that density is highest (1.34) at the lower end of that range. It is lowest (0.50) at +1.25 eV."]}], "notes_on_the_results": {"notes": ["Within 1.5 eV of the Fermi level the density of states, per eV and atom and averaged over about 0.1 eV, is highest (1.33) at the lower end of that range. Within 1.5 eV of the Fermi level it is lowest (0.50) at +1.25 eV."]}, "run_times": {"this_property": ["Our DFT code, r²SCAN single point with density of states (9 atoms, 600 k-points, 3,564-point k-mesh for the density of states): 57 s on 16 vCPUs (AMD EPYC)."]}}